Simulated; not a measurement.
{"formula": "Tl2CuSnS4", "space_group": "I-4", "property": "band gap", "method": {"name": "HSE06, without phonons or spin–orbit coupling, but for the values that name the coupling", "program": "dft", "known_error": "In our tests on 44 magnetic insulators of 3d metals, HSE06 missed the measured gap, mostly an edge of absorption, by 0.7 eV on average, and was usually too wide."}, "notes": ["Whether the gap is direct is judged in the zone of the magnetic cell, which is twice as large as the crystal's primitive cell and folds its bands.", "That is with the moments along c, and is only an estimate, since a magnet's band edges may be other states in the two methods.", "The remaining notes are on the crystal's structure and ground state.", "r²SCAN+rVV10 can choose the wrong magnetic order, or give one to a crystal that really has none."], "caution": "The crystal's structure or ground state is in some doubt; see the notes after the results.", "structure": {"cell": {"a": 7.154, "c": 7.685}, "sites": [["Tl", "2a", 0, 0, 0], ["Tl", "2c", 0, 0.5, 0.25], ["Cu", "2b", 0, 0, 0.5], ["Sn", "2d", 0, 0.5, 0.75], ["S", "8g", 0.1613, 0.2534, 0.5954]], "relaxed_in": "r²SCAN+rVV10", "starting_structure": "a calculated one from the Alexandria database"}, "values": {"band_gap_eV": 1.13, "gap_type": "indirect", "least_direct_gap_eV": 1.24, "band_gap_with_spin_orbit_eV": 1.11, "sizes_of_the_largest_moments_within_atomic_spheres_μB": {"Cu": 0.45}}, "ground_state": {"method": "r²SCAN+rVV10", "program": "dft", "energy_above_hull_meV_per_atom": 55, "band_gap_eV": 0.32, "band_gap_with_spin_orbit_eV": 0.3, "magnetic_order": "antiferromagnetic", "kind_of_order_is_decided_in_this_method": false}, "notes_on_the_results": {"notes": ["The gap with spin–orbit coupling is HSE06's, less the 0.02 eV that the coupling takes from the gap in r²SCAN+rVV10 on this structure.", "The coupling changes the ground state's gap by at most a third, and on average narrows its direct gaps by under a third of the least one, so the bands are taken not to be inverted by it.", "The remaining notes are on the crystal's structure and ground state.", "The magnetic order is undecided, since the lowest states are too close to rank with confidence.", "The gap depends on the order: in r²SCAN+rVV10 and on the same k-points, another state, with a net moment of 1.0 μB per formula unit, has a gap that is 0.17 eV narrower."]}, "run_times": {"this_property": ["HSE06 single point with band energies (16 atoms, 18 k-points, bands at 13 k-points, spin-polarised): 2.3 min on 16 vCPUs (Intel Xeon)."]}}